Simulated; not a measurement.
{"formula": "NaEuB12", "space_group": "Fm-3m", "property": "magnetic ground state among collinear orders", "method": {"name": "r²SCAN", "program": "dft", "known_error": "On compounds whose moments are Eu's in our tests, it told rightly whether a magnet has a net moment or is an antiferromagnet in 40 of 65, gave a net moment to 25 of the 51 antiferromagnets, and gave moments to all 6 that have no magnetic order. Its competing phases and elements may have used any of our builds. Put on one zero, their energies agreed within 0.13 meV per atom in nine of ten, but about one magnetic run in fifty ended in another state."}, "notes": ["The moments are spins alone, and a site's is that within a sphere whose radius is about 0.4 of its atom's shortest bond.", "r²SCAN puts Eu's filled 4f levels too high, which narrows the gap of a compound of divalent Eu or closes it, and its volume can be 5% too small. It also binds trivalent Eu too weakly, by about 0.6 eV for each Eu atom beyond its usual error, in our test against measurement.", "r²SCAN can choose the wrong magnetic order in a metal."], "caution": "Some of these results are doubtful; see the notes after them.", "structure": {"cell": {"a": 8.293}, "sites": [["Na", "4a", 0, 0, 0], ["Eu", "4b", 0.5, 0.5, 0.5], ["B", "48g", 0.1003, 0.25, 0.25]], "relaxed_in": "r²SCAN", "starting_structure": "a calculated one, made by putting other elements into a structure from the Materials Project or the Crystallography Open Database and relaxing it with the learned potential PET-OMat"}, "values": {"magnetic_order": "antiferromagnetic", "kind_of_order_is_decided_in_this_method": true, "net_moment_μB_per_formula_unit": 0.0, "site_moments_μB": {"Eu": [6.58, -6.58]}, "list_of_orders": [{"order": "the ground state's order (spins opposed in half of the Eu–Eu pairs at 5.86 Å)", "energy_meV_per_magnetic_atom": -19.7}, {"order": "parallel spins", "energy_meV_per_magnetic_atom": 0}, {"order": "spins opposed in 2/3 of the Eu–Eu pairs at 5.86 Å", "energy_meV_per_magnetic_atom": 0.0}]}, "ground_state": {"method": "r²SCAN", "program": "dft", "energy_above_hull_meV_per_atom": 0}, "notes_on_the_results": {"notes": ["By their coarse meshes of k-points, the list's energies can be several meV off.", "Spins are opposed in half of the Eu–Eu pairs at 5.86 Å and in all at 8.29 Å. The spins form alternating (111) layers, 4.8 Å apart.", "This is the lowest state found from three collinear starts. The list's distances and energies, per Eu, are from rougher runs with fewer k-points, on the structure relaxed from parallel spins. With the two compared states relaxed and with the full k-points, this state lies 13.5 meV per Eu below parallel spins."]}}